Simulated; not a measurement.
{"formula": "MoIrGa", "space_group": "I4mm", "property": "electric field gradients and quadrupole couplings", "method": {"name": "r²SCAN", "program": "dft", "known_error": "These runs use's own PAW data, which differ from the ground state's."}, "notes": ["The gradients are for atoms at rest. Vzz is the tensor's principal value of largest size. A coupling is the size of eQVzz/h, for the isotope's tabulated quadrupole moment Q (Stone, IAEA, INDC(NDS)-0833, 2021).", "Spin–orbit coupling is left out, which can move the gradients at and beside Ir. In our tests it moved some heavy elements' by next to nothing, and Bi's in Bi₂Se₃ by over half."], "caution": "Some of these results are doubtful; see the notes after them.", "values": {"sites": {"Mo": {"Vzz_1e21_V_per_m2": 5.92, "asymmetry": 0.0, "isotope": "95Mo", "quadrupole_coupling_size_MHz": 3.15, "highest_NQR_line_MHz": 0.945}, "Ir": {"Vzz_1e21_V_per_m2": 5.25, "asymmetry": 0.0, "Vzz_axis": "along c", "isotope": "191Ir", "quadrupole_coupling_size_MHz": 104, "highest_NQR_line_MHz": 51.8}, "Ga": {"Vzz_1e21_V_per_m2": -5.42, "asymmetry": 0.0, "isotope": "69Ga", "quadrupole_coupling_size_MHz": 22.4, "highest_NQR_line_MHz": 11.2}}}, "structure": {"cell": {"a": 2.844, "c": 10.765}, "sites": [["Mo", "2a", 0, 0, 0], ["Ir", "2a", 0, 0, 0.3333], ["Ga", "2a", 0, 0, 0.6733]], "relaxed_in": "r²SCAN", "starting_structure": "a calculated one from the Alexandria database"}, "ground_state": {"method": "r²SCAN", "program": "dft", "energy_above_hull_meV_per_atom": 85, "magnetic_order": "none"}, "notes_on_the_results": {"notes": ["By Löwdin's projections in the DFT code, Ir's d orbitals hold 7.95 electrons, and dxy + dx²−y² − (dxz + dyz)/2 − dz² is −0.05, with z along the axis of Vzz. These counts move charge from anions to cations, so they compare only between sites with like neighbours, and to about 0.03 electron. A positive imbalance makes Vzz more positive, but uneven p orbitals, which aren't counted, often outweigh it.", "The gradient at Ir is less sure than the known error says.", "At Mo and Ga, a coarser mesh of k-points may change the gradient by up to a quarter, or by 0.04 × 10²¹ V/m² where it is small."]}, "run_times": {"this_property": ["r²SCAN single point with electric field gradients (3 atoms, 24,696 k-points): 99 s on 4 vCPUs (Intel Xeon).", "r²SCAN single point with electric field gradients on a coarser k-mesh as a check (3 atoms, 9,000 k-points): 44 s on 4 vCPUs (Intel Xeon).", "r²SCAN single point (3 atoms, 6,561 k-points): 33 s on 4 vCPUs (AMD EPYC).", "Together these used 12 vCPU-minutes."]}}